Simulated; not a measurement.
{"formula": "K4Sn3Se8", "space_group": "Ccce", "property": "orbital make-up of the electronic states", "method": {"name": "r²SCAN+rVV10, with Löwdin's projections of the states", "program": "our DFT code", "known_error": "In our tests on 61 crystals, our DFT code and VASP agreed within 0.05 eV on a centre and 1 point on a share nine times in ten, but another choice of orbitals often changes a share by 10 to 60% of itself, and typically moves a centre by 0.1 eV, or by 0.3 for an early metal's d and 0.7 for a metal's p."}, "notes": ["Our DFT code projects the states on free atoms' orbitals, made orthogonal by Löwdin's method, and our own script averages over energy, so counts and shares are approximate.", "A shell's centre is the mean energy of the middle 80% of its filled states, over all its element's atoms, and its marks are the means around their 10% and 90% points. Its count includes its share of the bonds, so a formally empty shell has one too.", "Energies are from the valence-band top, and states are counted down to −17 eV. A shell may have gaps between its marks, so its centre is a mean and needn't be a level. Weight in a distant band can pull a mark far out, and the centre too.", "The shares of the highest filled and the lowest empty state are means over any states that are degenerate with them. Those within 0.3 eV can differ, since a flatter band nearby can outweigh that state.", "The rest of the states lies in shells that aren't named, such as most elements' outer s, or in no orbital, as between the atoms. Most metals' empty p shells aren't projected on, so their neighbours' counts and shares take in part of that weight.", "These states are calculated without spin–orbit coupling, which would split Se 4p and Sn 5p.", "The remaining notes are on the crystal's structure and ground state.", "The gap in r²SCAN+rVV10 is typically 20 to 30% too narrow, by our tests."], "values": {"filled_shells": {"K 3p": {"electrons_per_atom": 6.0, "centre_eV": -13.07, "lower_mark_eV": -13.3, "upper_mark_eV": -12.7}, "Sn 5s": {"electrons_per_atom": 1.3, "centre_eV": -7.45, "lower_mark_eV": -13.1, "upper_mark_eV": -5.5}, "Sn 5p": {"electrons_per_atom": 2.0, "centre_eV": null, "lower_mark_eV": null, "upper_mark_eV": -1.7}, "Se 4p": {"electrons_per_atom": 4.7, "centre_eV": -1.55, "lower_mark_eV": -4.3, "upper_mark_eV": -0.3}}, "shares_within_0.3_eV_of_the_valence_band_top_percent": {"Se 4p": 96, "Sn 5p": 1, "the rest": 3}, "shares_within_0.3_eV_of_the_conduction_band_bottom_percent": {"Se 4p": 54, "Sn 5s": 30, "Sn 5p": 5, "the rest": 11}, "shares_of_the_highest_filled_state_percent": {"Se 4p": 97, "Sn 5p": 1, "the rest": 2}, "shares_of_the_lowest_empty_state_percent": {"Se 4p": 46, "Sn 5s": 20, "Sn 5p": 1, "the rest": 33}}, "structure": {"origin_choice": 2, "cell": {"a": 8.174, "b": 27.846, "c": 8.147}, "sites": [["K", "8f", 0, 0.5165, 0.25], ["K", "8f", 0, 0.6435, 0.25], ["Sn", "4a", 0, 0.25, 0.25], ["Sn", "8f", 0, 0.1235, 0.25], ["Se", "16i", 0.1649, 0.1892, 0.0853], ["Se", "16i", 0.1831, 0.0763, 0.4335]], "relaxed_in": "r²SCAN+rVV10", "starting_structure": "a calculated one from the Materials Project"}, "ground_state": {"method": "r²SCAN+rVV10", "program": "our DFT code", "energy_above_hull_meV_per_atom": 0, "magnetic_order": "none"}, "notes_on_the_results": {"notes": ["Part of Sn 5p lies far down, among the s bands, which pull its lower mark down to −12.4 eV, and can pull its centre too, which comes out at −4.66 eV, so neither is given as a value.", "The highest energy at which K 3p holds most of the states is −12.74 eV, with no empty range between that and the next filled states."]}, "run_times": {"this_property": ["Our DFT code, r²SCAN+rVV10 single point with density of states (30 atoms, 48 k-points, 7×7×7 k-mesh for the density of states): 2.4 min on 16 vCPUs (AMD EPYC)."]}}